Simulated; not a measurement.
{"formula": "La2Ag3ZnIn4", "space_group": "P-4m2", "property": "plasma frequency and Fermi velocity", "method": {"name": "r²SCAN", "program": "The DFT code and BoltzTraP2 26.3.1", "known_error": "In our tests on 28 metals, its plasma frequencies missed the measured ones by 13% in the median and were mostly too high, most of all in the magnets Fe and FeSn, at 1.7 and 2.6 times the measured."}, "notes": ["BoltzTraP2 interpolated the bands from 544 irreducible k-points. The sums over the Fermi surface are at 300 K, without spin–orbit coupling. The plasma frequency is Drude's, unscreened. All electrons are taken to have one mean free path λ, which isn't calculated. Correlations that make electrons heavier are left out."], "values": {"plasma_frequency_eV": 4.6, "rms_fermi_velocity_1e5_m_per_s": 6.27, "resistivity_times_mean_free_path_1e-16_ohm_m2": 15.3, "lowest_plasma_frequency_eV": 3.9, "highest_plasma_frequency_eV": 4.92, "resistivity_times_mean_free_path_along_best_axis_1e-16_ohm_m2": 13.7, "resistivity_times_mean_free_path_along_worst_axis_1e-16_ohm_m2": 20.2}, "structure": {"cell": {"a": 4.597, "c": 11.428}, "sites": [["La", "2g", 0, 0.5, 0.2403], ["Ag", "1a", 0, 0, 0], ["Ag", "2g", 0, 0.5, 0.6386], ["Zn", "1b", 0.5, 0.5, 0], ["In", "1c", 0.5, 0.5, 0.5], ["In", "1d", 0, 0, 0.5], ["In", "2g", 0, 0.5, 0.8714]], "relaxed_in": "r²SCAN", "starting_structure": "a calculated one from the Alexandria database"}, "ground_state": {"method": "r²SCAN", "program": "dft", "energy_above_hull_meV_per_atom": 25, "magnetic_order": "none"}, "notes_on_the_results": {"notes": ["The plasma frequency is 4.92 eV in the ab plane and 3.90 along c, with a root mean square of 4.60. On their own k-mesh, these sums have 0.50 states per eV and atom at the Fermi level.", "The resistivity times λ is 13.7 × 10⁻¹⁶ Ω m² in the ab plane and 20.2 along c, with a harmonic mean of 15.3."]}, "run_times": {"this_property": ["r²SCAN single point with band energies (10 atoms, 196 k-points, bands at 40 k-points): 25 s on 4 vCPUs (AMD EPYC).", "r²SCAN single point with band energies, 6 runs (10 atoms, 196 k-points): from 15 s (bands at 92 k-points) to 44 s (bands at 320 k-points) on 16 vCPUs (AMD EPYC), summing to 3.2 min.", "BoltzTraP2, band interpolation and Boltzmann transport, 4 runs (10 atoms, 7 bands): from 6 s (40 irreducible k-points) to 8 s (544 irreducible k-points) on 4 vCPUs (AMD EPYC), summing to 27 s.", "Together these used 55 vCPU-minutes."]}}